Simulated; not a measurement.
{"material": "amorphous SiO₂/largely crystalline HfO₂ with an oxide layer of 50% Nb and 50% W", "family": "dipole layers between amorphous silica and largely crystalline hafnia", "design": {"dopant": "W", "codopant": "Nb", "share": 50}, "added_cations_1e14_per_cm2": {"Nb": 3.63, "W": 3.63}, "method": "Learned potentials made this structure. NEP89 quenched the two films, and PET-MAD relaxed them, and then, with every mass set to 25 u, melted the middle of the stack at 5000 K, held it at 3200 K for 4.5 ps, cooled it to 1400 K in 9 ps and then to 100 K, and relaxed it. r²SCAN at 500 eV (PAW, Γ point, dipole correction) then relaxed it for up to 12 steps, towards 0.12 eV/Å. Atoms tagged 0 stayed where the potentials put them, and those tagged 2 moved as one body. The undoped stacks' and crystalline oxides' values were calculated beforehand in the DFT code, with the same PAW files. A threshold shift is the vacuum step of a blank, which is the same stack with a layer of HfO₂, less this stack's.", "check_against_measurements": "This method missed its check: for six elements, differences between mean shifts were 0.32 V off, where 0.25 was allowed and predicting no change gives 0.44. That supports a large change's direction, and not its size. The other quantities are unchecked. No measured shift was compared for Nb. No measured shift was compared for W.", "limits": "There is no silicon channel, gate metal or fixed charge, and the layer was put at the interface by hand. The potentials have no explicit long-range electrostatics. PET-MAD's energies favour large dipoles more than r²SCAN's do, so it probably exaggerates differences between layers. The slab's free faces can set its gap. The melt's height is fixed by an assumed volume for each oxide, which the added thickness mostly repeats.", "note": "This is one small glass. Its step scatters from glass to glass by 0.6 to 1.2 V, depending on the layer, so only the mean of many is a prediction. A state's shares are as the DFT code divides it among the atoms, and another division would give other shares.", "zero_of_the_shifts": "The blank only adds HfO₂ to HfO₂, which should shift nothing, yet its vacuum step lies 0.26 ± 0.05 V from that of the stack with no layer, for an unknown cause. So the zero of these shifts is unsure by about that much, and those from the blank were mostly more negative than the measured ones. This layer's mean shift is negative from the blank and positive from the stack with no layer, so the calculation doesn't show which way it moves a threshold.", "threshold_shift_of_all_cells_V": {"mean": -0.251, "standard_error": 0.067, "cells": 125, "mean_from_the_stack_with_no_layer": 0.015}, "r2SCAN": {"vacuum_step_hafnia_less_silica_eV": -1.29, "slab_gap_eV": 2.922, "highest_filled_state_shares": {"Si": 0.0, "O": 0.93, "Hf": 0.07, "Nb": 0.0, "W": 0.0}, "lowest_empty_state_shares": {"Si": 0.0, "O": 0.38, "Hf": 0.03, "Nb": 0.13, "W": 0.45}, "threshold_shift_V": -0.19, "largest_force_left_eV_per_angstrom": 0.083, "dopants": {"Nb": {"effective_coordination_number": 5.13, "oxygen_bond_angstrom": 1.953, "share_of_its_oxygens_on_Si": 0.1, "share_of_its_oxygens_on_Hf": 0.67}, "W": {"effective_coordination_number": 4.23, "oxygen_bond_angstrom": 1.796, "share_of_its_oxygens_on_Si": 0.24, "share_of_its_oxygens_on_Hf": 0.35}}, "Si_O_Si_bridges": 44, "oxygens_on_one_Si": 8, "O_O_bonds": 0}, "structure_from_the_learned_potentials": {"cell_angstrom": [10.5, 10.5, 30.0], "elements": "Si O Si O O O O O O Si O O Si O O O Si O O O Si O O O Si O O O O O Si O Si Si Si Si Si Si O O O O O Si Si O O O Si O O Si O Si Si O O Si O Si O O O O Si O O O O O Si O O Hf O O O O O O O O Hf Hf O Hf O O Hf O O O O O O O O O Hf Hf Hf Hf Hf Hf Hf O Hf O O O O O Hf Hf Hf Hf O O O Hf O O O Hf O O O Hf O O O O O Hf Hf O O O O Hf O Hf O O Nb O W O O O O O O O O O O O O W O O O W O O O W Nb O Nb Nb O O", "tags": "001010011000010001111111000001010000111000110110110101100110010001101110211221221112112121212112221212111221111211212211222211222212122112121221111111111111111111111111111111", "positions_angstrom": [[4.132, 8.754, 5.773], [2.688, 8.373, 5.071], [0.705, 10.094, 12.36], [7.721, 10.191, 6.134], [9.305, 1.176, 13.792], [3.812, 10.216, 6.38], [1.936, 1.716, 5.891], [3.826, 3.602, 9.725], [5.832, 7.636, 11.463], [5.612, 3.394, 6.484], [0.353, 2.418, 7.981], [10.269, 0.332, 6.487], [8.254, 7.881, 8.308], [9.552, 2.806, 10.14], [8.756, 3.938, 7.743], [3.432, 5.638, 8.191], [9.342, 2.672, 8.574], [1.736, 2.238, 10.327], [5.055, 9.391, 13.152], [6.339, 2.949, 10.387], [4.841, 7.834, 12.738], [5.474, 3.261, 12.664], [0.769, 2.882, 14.792], [1.633, 6.626, 10.177], [0.407, 1.832, 6.442], [3.043, 1.366, 8.16], [9.001, 9.326, 8.291], [4.945, 4.82, 6.061], [0.233, 7.231, 5.392], [1.572, 9.135, 11.374], [9.237, 6.753, 5.831], [3.415, 8.047, 9.616], [8.638, 3.799, 6.116], [2.546, 6.866, 8.816], [3.883, 5.871, 6.636], [1.753, 7.31, 5.918], [2.465, 7.878, 10.952], [5.561, 2.076, 11.507], [4.223, 1.4, 10.805], [9.83, 2.774, 5.615], [2.514, 5.866, 5.741], [5.71, 3.415, 8.089], [3.098, 9.374, 18.857], [9.161, 9.276, 14.326], [7.04, 8.724, 5.915], [6.406, 4.814, 14.529], [10.485, 0.656, 11.36], [8.46, 1.379, 8.096], [5.396, 3.97, 9.525], [10.061, 9.128, 13.01], [4.424, 7.41, 6.661], [6.667, 6.482, 10.698], [5.634, 8.903, 5.11], [6.707, 4.307, 13.016], [0.287, 2.203, 11.02], [9.16, 6.843, 7.454], [8.917, 5.226, 5.403], [3.195, 2.094, 9.679], [7.806, 7.22, 9.759], [3.354, 1.25, 6.592], [6.888, 8.104, 7.436], [5.762, 5.524, 9.739], [7.098, 3.296, 5.819], [4.581, 2.198, 6.08], [8.854, 0.055, 7.246], [8.864, 3.263, 15.589], [6.459, 0.866, 12.115], [1.863, 7.658, 7.538], [7.048, 5.49, 11.942], [5.091, 6.973, 14.073], [6.284, 10.398, 13.386], [8.114, 7.74, 5.168], [9.143, 1.44, 24.875], [6.769, 1.35, 19.61], [5.259, 8.516, 21.193], [6.334, 1.438, 24.925], [9.144, 4.942, 24.873], [8.029, 8.359, 21.318], [1.404, 3.189, 23.113], [3.9, 8.439, 24.876], [5.638, 10.183, 19.266], [0.06, 1.477, 20.929], [1.352, 1.054, 15.443], [10.438, 10.187, 24.502], [2.68, 6.698, 19.41], [4.292, 3.156, 20.845], [3.894, 1.445, 24.871], [2.791, 4.876, 21.261], [7.772, 1.44, 23.402], [5.254, 5.106, 20.867], [3.935, 6.688, 22.916], [6.016, 3.2, 19.605], [9.15, 8.441, 24.876], [8.956, 7.675, 14.847], [2.458, 9.815, 15.909], [3.891, 4.943, 24.877], [6.333, 4.938, 24.926], [3.929, 3.196, 22.916], [6.4, 5.194, 19.144], [5.188, 6.689, 24.502], [6.718, 8.464, 19.785], [2.523, 4.94, 23.4], [9.557, 3.174, 20.866], [9.274, 6.529, 20.815], [4.134, 6.778, 20.812], [6.654, 3.19, 23.112], [10.441, 6.689, 24.497], [0.155, 4.861, 21.134], [9.95, 9.982, 15.577], [8.049, 1.508, 21.197], [0.296, 9.879, 19.068], [9.18, 3.188, 22.918], [1.574, 4.935, 19.58], [9.444, 10.476, 17.602], [7.771, 4.94, 23.402], [4.07, 10.276, 20.782], [9.183, 10.188, 22.918], [1.085, 4.94, 24.923], [0.086, 1.52, 16.995], [9.59, 10.273, 20.861], [1.084, 1.438, 24.929], [6.34, 8.441, 24.927], [6.658, 10.188, 23.11], [5.184, 3.19, 24.5], [5.765, 0.882, 14.636], [7.879, 6.722, 19.313], [6.659, 6.691, 23.115], [5.191, 10.188, 24.5], [1.408, 10.19, 23.114], [3.934, 10.186, 22.919], [0.252, 6.632, 19.374], [9.184, 6.691, 22.916], [1.895, 4.727, 17.411], [2.527, 8.441, 23.402], [2.52, 1.44, 23.403], [2.918, 1.416, 21.226], [8.085, 4.828, 21.138], [1.41, 6.691, 23.108], [5.389, 7.024, 19.158], [10.434, 3.188, 24.502], [3.211, 3.452, 19.121], [7.776, 8.44, 23.403], [1.091, 8.438, 24.925], [2.655, 8.542, 21.197], [3.343, 3.716, 17.144], [8.185, 10.065, 19.36], [9.662, 2.836, 13.893], [8.501, 1.818, 18.361], [7.61, 9.653, 13.924], [7.502, 10.466, 16.71], [4.868, 9.553, 16.764], [1.394, 8.012, 17.525], [0.059, 8.414, 21.086], [8.126, 3.546, 13.089], [3.846, 7.21, 16.455], [6.884, 6.63, 16.572], [5.359, 1.353, 21.102], [5.096, 4.832, 17.453], [5.527, 1.833, 17.465], [8.642, 6.957, 16.493], [10.482, 3.653, 18.956], [7.881, 4.263, 18.062], [9.062, 8.332, 17.502], [3.006, 8.646, 17.12], [3.779, 4.589, 15.35], [0.187, 3.147, 12.331], [1.498, 0.351, 13.541], [5.846, 0.467, 16.421], [9.301, 3.348, 17.447], [9.674, 5.558, 16.733], [1.328, 8.253, 19.652], [5.136, 5.767, 15.595], [3.335, 7.487, 12.257], [2.892, 2.063, 16.356]]}, "structure_after_r2SCAN": {"cell_angstrom": [10.5, 10.5, 30.0], "elements": "Si O Si O O O O O O Si O O Si O O O Si O O O Si O O O Si O O O O O Si O Si Si Si Si Si Si O O O O O Si Si O O O Si O O Si O Si Si O O Si O Si O O O O Si O O O O O Si O O Hf O O O O O O O O Hf Hf O Hf O O Hf O O O O O O O O O Hf Hf Hf Hf Hf Hf Hf O Hf O O O O O Hf Hf Hf Hf O O O Hf O O O Hf O O O Hf O O O O O Hf Hf O O O O Hf O Hf O O Nb O W O O O O O O O O O O O O W O O O W O O O W Nb O Nb Nb O O", "tags": "001010011000010001111111000001010000111000110110110101100110010001101110211221221112112121212112221212111221111211212211222211222212122112121221111111111111111111111111111111", "positions_angstrom": [[4.132, 8.754, 5.773], [2.688, 8.373, 5.071], [0.689, 9.984, 12.322], [7.721, 10.191, 6.134], [9.266, 0.956, 13.673], [3.812, 10.216, 6.38], [1.936, 1.716, 5.891], [3.82, 3.564, 9.745], [5.856, 7.524, 11.509], [5.612, 3.394, 6.484], [0.353, 2.418, 7.981], [10.269, 0.332, 6.487], [8.254, 7.881, 8.308], [9.565, 2.766, 10.148], [8.756, 3.938, 7.743], [3.432, 5.638, 8.191], [9.342, 2.672, 8.574], [1.732, 2.176, 10.341], [5.02, 9.267, 13.15], [6.339, 2.865, 10.357], [4.832, 7.698, 12.763], [5.498, 3.139, 12.635], [0.622, 2.688, 14.932], [1.63, 6.609, 10.162], [0.407, 1.832, 6.442], [3.043, 1.366, 8.16], [9.001, 9.326, 8.291], [4.945, 4.82, 6.061], [0.233, 7.231, 5.392], [1.644, 9.103, 11.357], [9.237, 6.753, 5.831], [3.444, 8.01, 9.623], [8.638, 3.799, 6.116], [2.546, 6.866, 8.816], [3.883, 5.871, 6.636], [1.753, 7.31, 5.918], [2.492, 7.818, 10.953], [5.568, 1.97, 11.467], [4.219, 1.329, 10.772], [9.83, 2.774, 5.615], [2.514, 5.866, 5.741], [5.71, 3.415, 8.089], [2.975, 8.969, 18.8], [9.108, 8.957, 14.188], [7.04, 8.724, 5.915], [6.42, 4.682, 14.487], [10.476, 0.542, 11.306], [8.46, 1.379, 8.096], [5.391, 3.919, 9.536], [10.09, 8.931, 12.92], [4.424, 7.41, 6.661], [6.696, 6.408, 10.702], [5.634, 8.903, 5.11], [6.732, 4.186, 12.976], [0.279, 2.104, 11.022], [9.16, 6.843, 7.454], [8.917, 5.226, 5.403], [3.186, 2.056, 9.683], [7.807, 7.188, 9.753], [3.354, 1.25, 6.592], [6.888, 8.104, 7.436], [5.766, 5.468, 9.754], [7.098, 3.296, 5.819], [4.581, 2.198, 6.08], [8.854, 0.055, 7.246], [8.642, 2.777, 15.584], [6.446, 0.727, 12.037], [1.863, 7.658, 7.538], [7.092, 5.373, 11.913], [5.059, 6.814, 14.083], [6.297, 10.234, 13.292], [8.114, 7.74, 5.168], [8.985, 0.989, 24.81], [6.628, 0.902, 19.518], [5.112, 8.083, 21.135], [6.176, 0.986, 24.86], [8.986, 4.491, 24.808], [7.884, 7.954, 21.265], [1.246, 2.738, 23.049], [3.741, 7.987, 24.811], [5.499, 9.732, 19.188], [-0.082, 1.034, 20.887], [1.351, 0.847, 15.442], [10.28, 9.736, 24.437], [2.559, 6.268, 19.373], [4.167, 2.712, 20.787], [3.736, 0.994, 24.806], [2.642, 4.408, 21.195], [7.613, 0.988, 23.337], [5.123, 4.655, 20.868], [3.777, 6.237, 22.851], [5.915, 2.765, 19.594], [8.992, 7.989, 24.811], [8.872, 7.347, 14.655], [2.174, 9.48, 15.902], [3.733, 4.491, 24.812], [6.175, 4.487, 24.862], [3.771, 2.744, 22.851], [6.365, 4.748, 19.206], [5.03, 6.238, 24.437], [6.584, 8.033, 19.734], [2.365, 4.489, 23.335], [9.422, 2.722, 20.795], [9.165, 6.099, 20.758], [4.014, 6.332, 20.761], [6.496, 2.738, 23.048], [10.283, 6.238, 24.433], [-0.002, 4.415, 21.063], [9.78, 9.652, 15.485], [7.914, 1.045, 21.114], [0.189, 9.436, 19.016], [9.022, 2.737, 22.854], [1.456, 4.494, 19.51], [9.355, 10.025, 17.513], [7.613, 4.488, 23.337], [3.935, 9.841, 20.717], [9.025, 9.736, 22.853], [0.926, 4.488, 24.858], [0.035, 1.089, 16.98], [9.436, 9.833, 20.798], [0.926, 0.987, 24.864], [6.182, 7.989, 24.863], [6.499, 9.737, 23.045], [5.025, 2.738, 24.435], [5.901, 0.699, 14.593], [7.79, 6.327, 19.287], [6.501, 6.239, 23.05], [5.033, 9.736, 24.435], [1.249, 9.738, 23.049], [3.776, 9.735, 22.854], [0.134, 6.187, 19.309], [9.026, 6.239, 22.851], [1.845, 4.403, 17.348], [2.368, 7.989, 23.337], [2.362, 0.988, 23.338], [2.783, 0.974, 21.15], [7.915, 4.393, 21.05], [1.252, 6.24, 23.043], [5.297, 6.548, 19.15], [10.276, 2.737, 24.437], [3.155, 3.069, 19.027], [7.618, 7.988, 23.338], [0.933, 7.986, 24.86], [2.5, 8.106, 21.134], [3.328, 3.446, 17.078], [8.072, 9.599, 19.264], [9.598, 2.605, 13.902], [8.404, 1.343, 18.267], [7.603, 9.391, 13.709], [7.373, 9.862, 16.654], [4.612, 9.368, 16.562], [1.304, 7.544, 17.47], [-0.09, 7.957, 21.028], [8.145, 3.418, 13.064], [3.807, 6.923, 16.443], [6.818, 6.376, 16.55], [5.231, 0.898, 21.023], [5.072, 4.472, 17.398], [5.638, 1.435, 17.456], [8.582, 6.594, 16.307], [10.427, 3.173, 18.889], [7.873, 3.838, 18.13], [9.104, 7.864, 17.391], [2.848, 8.312, 17.064], [3.756, 4.358, 15.295], [0.207, 2.951, 12.399], [1.457, 0.235, 13.524], [5.817, 0.113, 16.331], [9.208, 2.88, 17.391], [9.528, 5.139, 16.518], [1.196, 7.807, 19.599], [5.103, 5.549, 15.576], [3.336, 7.361, 12.247], [2.949, 1.771, 16.258]]}, "run_times": ["melt and quench of 2 cells with the learned potential PET-MAD, 64 runs (174 atoms): 2,181 to 5,642 s each on 4 vCPUs (AMD EPYC, Intel Xeon).", "r²SCAN relaxation, 128 runs (174 atoms): 111 to 949 s each on 16 vCPUs (AMD EPYC, Intel Xeon).", "HSE06 single point, 4 runs (174 atoms): 442 to 530 s each on 16 vCPUs (AMD EPYC)."]}